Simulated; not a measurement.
{"formula": "Ba5(BO3)3(CN)", "space_group": "C222_1", "property": "effective masses", "method": {"name": "r²SCAN without spin–orbit coupling or phonons, as the bare bands' conductivity masses, averaged over each edge's carriers at 300 K", "program": "The DFT code and BoltzTraP2 26.3.1"}, "notes": ["A carrier's mass is the harmonic mean over directions.", "The distance to the next band is the least at one k-point, among the states within 0.1 eV of the edge.", "Values are capped at 50 mₑ. A heavier mass is only rough, and the interpolation's noise can make it far too light.", "Coordinates of k are in the reciprocal axes of the conventional cell.", "The remaining notes are on the crystal's structure and ground state.", "The gap in r²SCAN is typically 20 to 30% too narrow, by our tests."], "caution": "Some of these results are doubtful; see the notes after them.", "structure": {"cell": {"a": 10.475, "b": 14.746, "c": 8.013}, "sites": [["Ba", "4a", 0.2412, 0, 0], ["Ba", "4b", 0, 0.3609, 0.25], ["Ba", "4b", 0, 0.6449, 0.25], ["Ba", "8c", 0.1361, 0.1282, 0.434], ["B", "4a", 0.6268, 0, 0], ["B", "8c", 0.1948, 0.2102, 0.0306], ["C", "4b", 0, 0.8835, 0.25], ["O", "4a", 0.494, 0, 0], ["O", "8c", 0.1209, 0.1484, 0.117], ["O", "8c", 0.1448, 0.2941, 0.9912], ["O", "8c", 0.1799, 0.3119, 0.488], ["O", "8c", 0.1909, 0.4984, 0.1511], ["N", "4b", 0, 0.9629, 0.25]], "relaxed_in": "r²SCAN", "starting_structure": "a calculated one from the Materials Project"}, "values": {"electron_mass_mₑ": 14, "electron_masses_by_direction_mₑ": {"along c": 5.5, "along b": "over 50", "along a": "over 50"}, "electron_density_of_states_mass_mₑ": 14, "effective_density_of_conduction_states_at_300_K_per_cm3": 1.4e+21, "conduction_bottom_at": "near k = (0.15, 1, 0.17)", "distance_to_the_next_conduction_band_eV": 0.0, "hole_mass_mₑ": 3.5, "hole_masses_by_direction_mₑ": {"along a": 2.1, "along b": 4.2, "along c": 7.4}, "hole_density_of_states_mass_mₑ": 3.5, "effective_density_of_valence_states_at_300_K_per_cm3": 1.7e+20, "valence_top_at": "zone-boundary point k = (0, 1, 0)", "distance_to_the_next_valence_band_eV": 0.0}, "ground_state": {"method": "r²SCAN", "program": "dft", "energy_above_hull_meV_per_atom": 20, "magnetic_order": "none"}, "notes_on_the_results": {"notes": ["The conduction band comes within 0.02 eV of its bottom at the zone-boundary point k = (0, 1, 0) too.", "Electrons, whose edge lies at a point near k = (0.15, 1, 0.17): 5.50 mₑ along c, 56 along b and 95 along a, with a harmonic mean of 14.3. Their band comes within 0.02 eV of that edge at the zone-boundary point k = (0, 1, 0), where the gap counts as direct. Their density-of-states mass, with all bands and valleys, is 14.5 mₑ. At the edge's own wavevector, the next band lies 0.32 eV higher. Among the states within 0.1 eV of the edge, that vertical distance falls to zero.", "A check of the slopes at some points suggests that the interpolation makes the electrons about 7% too light."], "on_the_method": {"known_error": "We have no test on bands as narrow as its electrons' and holes', whose masses depend strongly on the functional, and whose real carriers often hop as small polarons."}}, "run_times": {"this_property": ["r²SCAN single point with band energies, 6 runs (38 atoms, 3×3×3 k-mesh): from 35 s (bands at 24 k-points) to 2.6 min (bands at 320 k-points) on 16 vCPUs (AMD EPYC), summing to 11 min.", "r²SCAN single point with band energies (38 atoms, 3×3×3 k-mesh, bands at 1 k-point): 22 s on 4 vCPUs (AMD EPYC).", "BoltzTraP2, band interpolation and Boltzmann transport (38 atoms, 8 bands, 553 irreducible k-points): 11 s on 4 vCPUs (AMD EPYC).", "Together these used 3.0 vCPU-hours."]}}